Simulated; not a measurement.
{"material": "monolayer WSSe (S side down) on Pd(100)", "family": "contacts to monolayer semiconductors", "design": {"channel": "S-down-WSSe", "contact": "Pd", "face": "(100)"}, "system": "monolayer WSSe (S side down) on Pd(100)", "channel": "WSSe (S side down)", "contact": "Pd", "contact_structure": "fcc", "contact_face": "(100)", "method": "One unstrained sheet on a slab of the contact, relaxed in r²SCAN+rVV10 by our DFT code, with 0.1 eV of Gaussian smearing, from a structure that the learned potential PET-MAD had chosen and relaxed. The free sheet's HSE06 band edges, with spin–orbit shifts from r²SCAN in VASP, are placed by the electrostatic potential at the sheet's innermost atoms. The values are the cells' weighted mean.", "check_against_measurements": {"summary": "Against published spectra of 18 monolayers on clean conductors (such as those of Bruix et al.), hole barriers were 0.20 eV off (root mean square, and 0.64 at worst), and the change from one channel to another 0.13 eV off, while three monolayer transistors' electron barriers (Xing et al. and Liu et al.) were 0.16 to 0.63 eV under the calculated ones. The change from one contact to another is much less sure: in those spectra it was 0.23 eV off, no better than predicting no change (0.20), and in devices, mostly of thicker flakes that were calculated as one sheet, it was 0.34 eV off against 0.42, a gain that rests on one laboratory's series, with only 5 of 14 large calculated changes measured at half their size or more. One more measured contact gave no result, as its relaxation didn't settle. A later comparison, with one spectrum each of MoSSe, WSSe, PtTe₂, phosphorene, arsenene and PbI₂ (such as that of Sakano et al.), was worse: their hole barriers were 0.38 eV off (0.73 for phosphorene), and a change of channel 0.41 eV, against 0.73 for predicting none. Beyond those, only the dichalcogenides of Mo and W, PtSe₂, InSe and GaSe were compared. The other properties, the metallic compounds and most of the other contacts weren't.", "properties": {"electron barrier": {"bar": "missed, with an error of 0.23 eV in a change of contact in spectra, against 0.20 for predicting no change, though it met the bar in devices and, over all the spectra, for a change of channel", "least_change_taken_as_resolved": "0.45 eV"}, "hole barrier": {"bar": "missed, with an error of 0.23 eV in a change of contact in spectra, against 0.20 for predicting no change, though it met the bar in devices and, over all the spectra, for a change of channel", "least_change_taken_as_resolved": "0.45 eV"}}, "failed": {"a barrier's change between two contacts, against spectra": "an error in a change of 0.23 eV, against a bar of 0.40 and 0.20 for predicting no change, though it beat that against devices"}}, "limits": "This is an ideal, clean and static contact to an undoped sheet, unlike a metal that is evaporated straight onto one. The free sheet's edges are moved rigidly, which leaves out the contact's screening of the gap and the mixing of their states. Barriers read from transistors can be far lower. Only pure Fe, Co and Ni have spin, and no charge density wave is looked for, though a contact's free top layer can relax into one. The sheet can shift one thin slab's work function by up to about 0.3 eV.", "notes": ["its edges are moved with the potential at its middle, so once carriers enter a band that lies on one side, the barriers can be off by about 0.3 eV"], "caution": "Some of these results are doubtful; see the notes after them.", "definitions": "The electron barrier is the sheet's conduction edge less the Fermi level, and the hole barrier the Fermi level less its valence edge. The spacing is between the two facing planes of atoms. The work of separation parts the two without letting either relax.", "free_sheet": {"structure": "Janus 2H", "lattice_A": [3.233, 3.233], "ionisation_energy_eV": 5.964, "electron_affinity_eV": 4.034}, "values": {"electron_barrier_eV": 0.917, "hole_barrier_eV": 1.013, "work_function_of_slab_underside_eV": 5.167, "vacuum_level_change_on_adding_sheet_eV": -0.947, "rigid_work_of_separation_J_per_m2": 1.514, "spacing_between_outer_planes_A": 2.236}, "cells": [{"contact_thickness": "5 planes", "contact_strains": [0.0181, -0.0204], "area_A2": 45.26, "weight": 0.5, "values": {"electron_barrier_eV": 0.913, "hole_barrier_eV": 1.017, "work_function_of_slab_underside_eV": 5.166, "vacuum_level_change_on_adding_sheet_eV": -0.95, "rigid_work_of_separation_J_per_m2": 1.499, "spacing_between_outer_planes_A": 2.24}, "largest_force_eV_per_A": 0.024, "structure_from_learned_potential": {"cell_A": [[0.0, 5.6, 0.0], [-8.082, -2.8, 0.0], [0.0, 0.0, 27.337]], "symbols": ["W", "S", "Se", "W", "S", "Se", "W", "S", "Se", "W", "S", "Se", "W", "S", "Se", "Pd", "Pd", "Pd", "Pd", "Pd", "Pd", "Pd", "Pd", "Pd", "Pd", "Pd", "Pd", "Pd", "Pd", "Pd", "Pd", "Pd", "Pd", "Pd", "Pd", "Pd", "Pd", "Pd", "Pd", "Pd", "Pd", "Pd", "Pd", "Pd", "Pd"], "positions_A": [[-14.401, 3.768, 18.64], [-14.385, 5.612, 17.082], [-14.402, 5.633, 20.337], [-11.165, 3.756, 18.628], [-11.156, 5.627, 17.12], [-11.166, 5.625, 20.335], [-12.785, 6.562, 18.636], [-12.801, 8.419, 17.102], [-12.78, 8.43, 20.336], [-7.936, 3.754, 18.625], [-7.938, 5.631, 17.125], [-7.934, 5.623, 20.334], [-9.551, 6.573, 18.638], [-9.554, 8.405, 17.06], [-9.549, 8.434, 20.334], [-0.011, 0.004, 14.889], [-2.677, -0.0, 14.875], [-5.363, -0.005, 14.858], [0.008, 2.806, 14.85], [-2.712, 2.8, 14.855], [-5.416, 2.794, 14.865], [-6.735, 1.4, 12.877], [-1.347, 4.2, 12.877], [-4.041, 4.2, 12.877], [-6.735, -1.4, 12.877], [-1.347, 1.4, 12.877], [-4.041, 1.4, 12.877], [-5.388, 0.0, 10.908], [0.0, 2.8, 10.908], [-2.694, 2.8, 10.908], [-5.388, 2.8, 10.908], [0.0, 0.0, 10.908], [-2.694, 0.0, 10.908], [-4.041, -1.4, 8.942], [-6.735, -1.4, 8.942], [-1.347, 1.4, 8.942], [-4.041, 1.4, 8.942], [-6.735, 1.4, 8.942], [-1.347, 4.2, 8.942], [-2.694, 2.8, 7.0], [-5.388, 2.8, 7.0], [0.0, 0.0, 7.0], [-2.694, 0.0, 7.0], [-5.388, 0.0, 7.0], [0.0, 2.8, 7.0]]}, "structure_after_dft": {"cell_A": [[0.0, 5.6, 0.0], [-8.082, -2.8, 0.0], [0.0, 0.0, 27.337]], "symbols": ["W", "S", "Se", "W", "S", "Se", "W", "S", "Se", "W", "S", "Se", "W", "S", "Se", "Pd", "Pd", "Pd", "Pd", "Pd", "Pd", "Pd", "Pd", "Pd", "Pd", "Pd", "Pd", "Pd", "Pd", "Pd", "Pd", "Pd", "Pd", "Pd", "Pd", "Pd", "Pd", "Pd", "Pd", "Pd", "Pd", "Pd", "Pd", "Pd", "Pd"], "positions_A": [[-14.397, 3.779, 18.637], [-14.381, 5.625, 17.072], [-14.399, 5.646, 20.331], [-11.164, 3.771, 18.626], [-11.151, 5.639, 17.105], [-11.164, 5.638, 20.331], [-12.781, 6.574, 18.633], [-12.799, 8.431, 17.09], [-12.779, 8.442, 20.332], [-7.931, 3.77, 18.624], [-7.936, 5.643, 17.111], [-7.932, 5.636, 20.331], [-9.548, 6.582, 18.637], [-9.552, 8.419, 17.051], [-9.547, 8.448, 20.328], [-0.008, -0.014, 14.85], [-2.676, -0.012, 14.85], [-5.37, -0.008, 14.845], [0.004, 2.785, 14.84], [-2.706, 2.786, 14.842], [-5.41, 2.793, 14.846], [-6.735, 1.4, 12.857], [-1.347, 4.2, 12.857], [-4.041, 4.2, 12.857], [-6.735, -1.4, 12.857], [-1.347, 1.4, 12.857], [-4.041, 1.4, 12.857], [-5.388, 0.0, 10.906], [0.0, 2.8, 10.906], [-2.694, 2.8, 10.906], [-5.388, 2.8, 10.906], [0.0, 0.0, 10.906], [-2.694, 0.0, 10.906], [-4.041, -1.4, 8.966], [-6.735, -1.4, 8.966], [-1.347, 1.4, 8.966], [-4.041, 1.4, 8.966], [-6.735, 1.4, 8.966], [-1.347, 4.2, 8.966], [-2.694, 2.8, 7.037], [-5.388, 2.8, 7.037], [0.0, 0.0, 7.037], [-2.694, 0.0, 7.037], [-5.388, 0.0, 7.037], [0.0, 2.8, 7.037]]}}, {"contact_thickness": "6 planes", "contact_strains": [0.0181, -0.0204], "area_A2": 45.26, "weight": 0.5, "values": {"electron_barrier_eV": 0.922, "hole_barrier_eV": 1.008, "work_function_of_slab_underside_eV": 5.169, "vacuum_level_change_on_adding_sheet_eV": -0.945, "rigid_work_of_separation_J_per_m2": 1.529, "spacing_between_outer_planes_A": 2.232}, "largest_force_eV_per_A": 0.01, "structure_from_learned_potential": {"cell_A": [[0.0, 5.6, 0.0], [-8.082, -2.8, 0.0], [0.0, 0.0, 29.3]], "symbols": ["W", "S", "Se", "W", "S", "Se", "W", "S", "Se", "W", "S", "Se", "W", "S", "Se", "Pd", "Pd", "Pd", "Pd", "Pd", "Pd", "Pd", "Pd", "Pd", "Pd", "Pd", "Pd", "Pd", "Pd", "Pd", "Pd", "Pd", "Pd", "Pd", "Pd", "Pd", "Pd", "Pd", "Pd", "Pd", "Pd", "Pd", "Pd", "Pd", "Pd", "Pd", "Pd", "Pd", "Pd", "Pd", "Pd"], "positions_A": [[-11.711, 0.97, 20.603], [-11.696, 2.813, 19.045], [-11.713, 2.834, 22.3], [-8.475, 0.957, 20.592], [-8.466, 2.828, 19.084], [-8.477, 2.826, 22.298], [-10.096, 3.763, 20.6], [-10.111, 5.62, 19.067], [-10.09, 5.631, 22.3], [-5.246, 0.955, 20.589], [-5.248, 2.832, 19.089], [-5.244, 2.824, 22.298], [-6.861, 3.774, 20.602], [-6.864, 5.606, 19.025], [-6.859, 5.635, 22.298], [-0.018, 0.0, 16.818], [-2.722, -0.005, 16.828], [-5.4, 0.003, 16.852], [0.017, 2.799, 16.838], [-2.669, 2.796, 16.822], [-5.381, 2.804, 16.813], [-6.735, 1.4, 14.842], [-1.347, 4.2, 14.842], [-4.041, 4.2, 14.842], [-6.735, -1.4, 14.842], [-1.347, 1.4, 14.842], [-4.041, 1.4, 14.842], [-5.388, 0.0, 12.872], [0.0, 2.8, 12.872], [-2.694, 2.8, 12.872], [-5.388, 2.8, 12.872], [0.0, 0.0, 12.872], [-2.694, 0.0, 12.872], [-4.041, -1.4, 10.905], [-6.735, -1.4, 10.905], [-1.347, 1.4, 10.905], [-4.041, 1.4, 10.905], [-6.735, 1.4, 10.905], [-1.347, 4.2, 10.905], [-2.694, 2.8, 8.942], [-5.388, 2.8, 8.942], [0.0, 0.0, 8.942], [-2.694, 0.0, 8.942], [-5.388, 0.0, 8.942], [0.0, 2.8, 8.942], [-1.347, 1.4, 7.0], [-4.041, 1.4, 7.0], [-6.735, 1.4, 7.0], [-1.347, 4.2, 7.0], [-4.041, -1.4, 7.0], [-6.735, -1.4, 7.0]]}, "structure_after_dft": {"cell_A": [[0.0, 5.6, 0.0], [-8.082, -2.8, 0.0], [0.0, 0.0, 29.3]], "symbols": ["W", "S", "Se", "W", "S", "Se", "W", "S", "Se", "W", "S", "Se", "W", "S", "Se", "Pd", "Pd", "Pd", "Pd", "Pd", "Pd", "Pd", "Pd", "Pd", "Pd", "Pd", "Pd", "Pd", "Pd", "Pd", "Pd", "Pd", "Pd", "Pd", "Pd", "Pd", "Pd", "Pd", "Pd", "Pd", "Pd", "Pd", "Pd", "Pd", "Pd", "Pd", "Pd", "Pd", "Pd", "Pd", "Pd"], "positions_A": [[-11.707, 0.977, 20.587], [-11.692, 2.822, 19.022], [-11.709, 2.844, 22.281], [-8.474, 0.969, 20.577], [-8.462, 2.835, 19.056], [-8.474, 2.836, 22.281], [-10.091, 3.772, 20.584], [-10.109, 5.627, 19.041], [-10.09, 5.64, 22.282], [-5.241, 0.968, 20.574], [-5.246, 2.838, 19.063], [-5.242, 2.834, 22.28], [-6.858, 3.78, 20.587], [-6.862, 5.615, 19.001], [-6.858, 5.645, 22.278], [-0.009, -0.012, 16.799], [-2.713, -0.008, 16.806], [-5.396, -0.011, 16.812], [0.016, 2.791, 16.812], [-2.679, 2.793, 16.804], [-5.385, 2.788, 16.797], [-6.735, 1.4, 14.814], [-1.347, 4.2, 14.814], [-4.041, 4.2, 14.814], [-6.735, -1.4, 14.814], [-1.347, 1.4, 14.814], [-4.041, 1.4, 14.814], [-5.388, 0.0, 12.863], [0.0, 2.8, 12.863], [-2.694, 2.8, 12.863], [-5.388, 2.8, 12.863], [0.0, 0.0, 12.863], [-2.694, 0.0, 12.863], [-4.041, -1.4, 10.918], [-6.735, -1.4, 10.918], [-1.347, 1.4, 10.918], [-4.041, 1.4, 10.918], [-6.735, 1.4, 10.918], [-1.347, 4.2, 10.918], [-2.694, 2.8, 8.984], [-5.388, 2.8, 8.984], [0.0, 0.0, 8.984], [-2.694, 0.0, 8.984], [-5.388, 0.0, 8.984], [0.0, 2.8, 8.984], [-1.347, 1.4, 7.052], [-4.041, 1.4, 7.052], [-6.735, 1.4, 7.052], [-1.347, 4.2, 7.052], [-4.041, -1.4, 7.052], [-6.735, -1.4, 7.052]]}}], "notes_on_the_results": {"notes": ["the sheet is polar, so its ionisation energy and affinity are those of the side that faces the contact; on the free sheet's far side the vacuum level differs from that side's by −0.71 eV, in r²SCAN", "the sheet is chemically bound, by over 1 J/m², so mixed states may lie in its gap, and the barriers only say where the free sheet's edges would lie"]}, "run_times": ["starting structure from the learned potential PET-MAD, 2 runs (45 to 51 atoms): 33 to 42 s each on 16 vCPUs (AMD EPYC, Intel Xeon).", "r²SCAN+rVV10 relaxation in our DFT code, 2 runs (45 to 51 atoms): 105 to 132 s each on 16 vCPUs (AMD EPYC).", "r²SCAN+rVV10 single point in our DFT code, 2 runs (45 to 51 atoms): 317 to 374 s each on 16 vCPUs (Intel Xeon).", "r²SCAN+rVV10 single points on the whole and its two parts in our DFT code, 2 runs (45 to 51 atoms): 72 to 135 s each on 16 vCPUs (AMD EPYC, Intel Xeon)."]}